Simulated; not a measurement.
{"formula": "MoCr3Rh4", "space_group": "I4/mmm", "property": "magnetocrystalline anisotropy and orbital moments", "method": {"name": "r²SCAN with spin–orbit coupling, in the projected form, by second variation, summed by tetrahedra", "program": "dft", "known_error": "On 20 ferromagnetic metals in our tests, given their measured structures and orders, it had the measured easy direction for 16 and the anisotropy constant within a factor of two for 10, but another order can reverse its sign. r²SCAN has no unique form for spins that can tilt. On 60 random magnets with small cells, in the DFT code but with smearing, older PAW data and coarser k-meshes, the spin–orbit part in its multicollinear form, which we trust less, differed from the projected form's by a median of 21%, and had the other sign for 6. In the projected form, second variation came within 10% of self-consistent runs for 56 of the 58 of those that had both."}, "notes": ["The anisotropy is for 0 K, and includes the dipolar energy. We haven't tested the orbital moments against measurements.", "The remaining notes are on the crystal's structure and ground state.", "r²SCAN can give a metal moments that are too large, or that the real one lacks, and can choose the wrong order.", "r²SCAN's large moments on Cr made several metals' volumes over 5% too large in our tests."], "values": {"anisotropy_constant_MJ_per_m3": -0.9, "anisotropy_energy_meV_per_magnetic_atom": -0.21, "easy_plane_at_right_angles_to": "c", "direction_is_clear_of_the_k_point_error": true, "orbital_moments_μB": {"spins along c": {"Mo": -0.019, "Cr1": -0.003, "Cr2": -0.003, "Rh": 0.006}, "spins along a": {"Mo": -0.02, "Cr1": 0.006, "Cr2": 0.003, "Rh": 0.005}}}, "structure": {"cell": {"a": 3.858, "c": 14.869}, "sites": [["Mo", "2a", 0, 0, 0], ["Cr", "2b", 0, 0, 0.5], ["Cr", "4e", 0, 0, 0.25], ["Rh", "8g", 0, 0.5, 0.1241]], "relaxed_in": "r²SCAN", "starting_structure": "a calculated one from the Alexandria database"}, "ground_state": {"method": "r²SCAN", "program": "dft", "energy_above_hull_meV_per_atom": null, "magnetic_order": "antiferromagnetic"}, "notes_on_the_results": {"notes": ["In the calculated order, spins are opposed in all of the Cr2–Cr2 pairs at 2.73 Å and in none of the Cr1–Cr2 pairs at 3.72 Å. An element's sites are numbered as they come in the structure. The real crystal's pattern can be another.", "Spin–orbit coupling is added to the collinear state by second variation. In r²SCAN the spin moments within atomic spheres are Mo ±0.52, Cr1 ±2.68, Cr2 ±2.95, Rh ±0.05 μB. The magnetic atoms are taken to be those of Cr1 and Cr2.", "The spins lie in the plane at right angles to c. Along c they cost 0.207 meV per magnetic atom more, so K = −0.90 MJ/m³, to within about 0.04 from the k-points and how they are summed.", "In meV per magnetic atom, the energy along a less that along c is made of −0.243 from spin–orbit coupling in second variation with smearing, −0.001 from removing the smearing and +0.038 from the dipolar fields between the atoms (without a sample's shape). Half the change in each element's spin–orbit energy is Mo +0.020, Cr +0.052, Rh −0.298. That splits what two elements cause together equally between them, and would add up to the first part if second order were exact.", "Orbital moments are means over a site's atoms, projected on orthogonalised (Löwdin) atomic orbitals, in second variation, and positive where parallel to the atom's spin.", "The dipolar part is summed over the spin density of the run without spin–orbit coupling. It leaves out each atom's field on itself, taking an atom to be all the points that lie nearest to it. With touching spheres as the atoms, it would be +0.039 meV per magnetic atom, in place of +0.038.", "In its projected form, r²SCAN sees the spin density only along the direction that is being tested, so a tilt of the spins away from that direction has no exchange field.", "The finest k-mesh has 1,600 points. The directions' energies are summed on it by tetrahedra, which have no smearing but converge more slowly with the k-mesh. The density, the spin and orbital moments and the elements' shares have a Gaussian smearing of 0.1 eV. The PAW data and the cutoff, of 528 eV, are the defaults of the DFT code.", "The remaining notes are on the crystal's structure and ground state.", "The energy above the hull isn't given."]}, "run_times": {"this_property": ["r²SCAN single point (16 atoms, 200 k-points, spin-polarised): 14 s on 8 vCPUs (Intel Xeon).", "NumPy and SciPy, dipolar sum over the spin density: 4 s on 8 vCPUs (Intel Xeon).", "r²SCAN single point with force-theorem magnetic anisotropy, continued from the converged state (16 atoms, 200 k-points, 1,600-point k-mesh for the non-self-consistent bands, spin-polarised): 3.5 min on 8 vCPUs (Intel Xeon).", "Together these used 30 vCPU-minutes."]}}